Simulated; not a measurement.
{"formula": "ZnCrSnSe4", "space_group": "Imma", "property": "Mössbauer parameters", "of": {"nucleus": "119Sn"}, "method": {"name": "r²SCAN", "program": "dft", "known_error": "In our tests its isomer shifts missed 27 measured ones by 0.12 mm/s on average, and its splittings were typically a quarter off, and too large for tin(II)."}, "notes": ["The parameters are for atoms at rest. Velocities are for the γ ray of 23.87 keV. The splitting has the sign of eQVzz, for the excited level's tabulated quadrupole moment Q of −132 mb (Stone, IAEA, INDC(NDS)-0833, 2021).", "The hyperfine field rests on the calculated magnetic order, leaves out its orbital and dipolar parts, and isn't given as a value. At Sb in Pd₂MnSb it was 15% too large (Phys. Rev. C 13, OSTI 7362589).", "The isomer shift is against CaSnO₃ or SnO₂, from the density at the nucleus by a straight line that is fitted to the measured shifts of 27 sites. How well it ranks similar crystals hasn't been tested.", "Spin–orbit coupling is left out, which can move the gradients at and beside Sn. In our tests it moved some heavy elements' by next to nothing, and Bi's in Bi₂Se₃ by over half.", "The gradients are those of the magnetic state, whose order, uneven filling of the orbitals or slight distortion can give a site a gradient or an asymmetry that the structure's symmetry forbids.", "The remaining notes are on the crystal's structure and ground state.", "Without a U, r²SCAN can turn an insulating sulfide or selenide with moments into a metal, as r²SCAN did GaV₄S₈ in our tests, though most such metals had no gap in HSE06 either.", "r²SCAN can give a metal moments that are too large, or that the real one lacks, and can choose the wrong order."], "values": {"sites": {"Sn": {"isomer_shift_mm_per_s": 2.39, "quadrupole_splitting_mm_per_s": 0.14, "Vzz_1e21_V_per_m2": -1.74, "asymmetry": 0.1, "Vzz_axis": "at 28° to its shortest bond (to Se)", "contact_hyperfine_field_T": null}}}, "structure": {"cell": {"a": 7.733, "b": 7.726, "c": 10.929}, "sites": [["Zn", "4e", 0, 0.25, 0.629], ["Cr", "4c", 0.25, 0.25, 0.25], ["Sn", "4a", 0, 0, 0], ["Se", "8h", 0, 0.0235, 0.2516], ["Se", "8i", 0.2464, 0.25, 0.4834]], "relaxed_in": "r²SCAN", "starting_structure": "a calculated one from the Alexandria database"}, "ground_state": {"method": "r²SCAN", "program": "dft", "energy_above_hull_meV_per_atom": 81, "magnetic_order": "ferromagnetic"}, "notes_on_the_results": {"notes": ["At Sn the calculation gives a contact hyperfine field of −135.3 T, counted as positive along the crystal's net spin moment.", "By Löwdin's projections, Sn's valence shell holds 1.51 s and 1.95 p electrons, of which the p orbital along the axis of Vzz holds 0.66 electrons, and the two across it 0.65 each on average. These counts move charge from anions to cations, so they compare only between sites with like neighbours, and to about 0.03 electron. In our tests an imbalance of under 0.2 electron followed the gradient poorly. In a few test crystals an s electron was worth about +3.6 mm/s of shift, and a p electron −0.4."]}, "run_times": {"this_property": ["r²SCAN single point with electric field gradients, 2 runs (14 atoms, spin-polarised): 28 s (300 k-points) and 79 s (576 k-points) on 16 vCPUs (AMD EPYC).", "r²SCAN single point (14 atoms, 384 k-points, spin-polarised): 72 s on 16 vCPUs (AMD EPYC).", "Together these used 48 vCPU-minutes."]}}